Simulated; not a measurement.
{"formula": "W", "space_group": "Im-3m", "property": "plasma frequency and Fermi velocity", "method": {"name": "r²SCAN", "program": "The DFT code and BoltzTraP2 26.3.1", "known_error": "In our tests on 28 metals, its plasma frequencies missed the measured ones by 13% in the median and were mostly too high, most of all in the magnets Fe and FeSn, at 1.7 and 2.6 times the measured."}, "notes": ["BoltzTraP2 interpolated the bands from 413 irreducible k-points. The sums over the Fermi surface are at 300 K, without spin–orbit coupling. The plasma frequency is Drude's, unscreened. All electrons are taken to have one mean free path λ, which isn't calculated. Correlations that make electrons heavier are left out."], "structure": {"cell": {"a": 3.169}, "sites": [["W", "2a", 0, 0, 0]], "relaxed_in": "r²SCAN", "starting_structure": "a measured one from the Crystallography Open Database"}, "values": {"plasma_frequency_eV": 7.46, "rms_fermi_velocity_1e5_m_per_s": 9.54, "resistivity_times_mean_free_path_1e-16_ohm_m2": 8.98}, "measured": ["Measured: plasma energy 6.41 eV (Drude fit by eye to infrared optical constants).", "Measured: plasma energy 6.4 eV.", "Measured on W (Im-3m): product of resistivity and mean free path 10.1 10⁻¹⁶ Ω m² (film, by Fuchs' model, Fuchs-Sondheimer fit of resistivity against thickness)."], "ground_state": {"method": "r²SCAN", "program": "dft", "energy_above_hull_meV_per_atom": 0, "magnetic_order": "none"}, "run_times": {"this_property": ["r²SCAN single point with band energies, 3 runs (1 atom, 14×14×14 k-mesh): from 2 s (bands at 165 k-points) to 2 s (bands at 320 k-points) on 4 vCPUs (AMD EPYC), summing to 6 s.", "BoltzTraP2, band interpolation and Boltzmann transport, 2 runs (1 atom, 3 bands): 7 s (165 irreducible k-points) and 8 s (413 irreducible k-points) on 4 vCPUs (Intel Xeon).", "Together these used 84 vCPU-seconds."]}}